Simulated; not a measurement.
{"formula": "InCrS3", "space_group": "Cmc2_1", "property": "band gap", "method": {"name": "HSE06, without phonons or spin–orbit coupling", "program": "dft", "known_error": "In our tests on 44 magnetic insulators of 3d metals, HSE06 missed the measured gap, mostly an edge of absorption, by 0.7 eV on average, and was usually too wide."}, "notes": ["Whether the gap is direct is judged in the zone of the magnetic cell, which is twice as large as the crystal's primitive cell and folds its bands.", "HSE06 can open a false gap in a magnetic chalcogenide, pnictide or intermetallic compound of V, Cr, Fe, Co or Ni that is really a metal, or make a real gap far too wide: in one of our tests three times the measured one.", "HSE06 with spin–orbit coupling isn't set up here for magnets.", "Spin–orbit coupling, which is left out, may change this gap.", "The remaining notes are on the crystal's structure and ground state.", "r²SCAN+rVV10 can choose the wrong magnetic order, or give one to a crystal that really has none."], "values": {"band_gap_eV": 1.97, "gap_type": "indirect", "least_direct_gap_eV": 2.28, "band_gap_with_spin_orbit_eV": null}, "structure": {"cell": {"a": 3.737, "b": 17.846, "c": 6.153}, "sites": [["In", "4a", 0, 0.1178, 0], ["Cr", "4a", 0, 0.3276, 0.0499], ["S", "4a", 0, 0.1069, 0.3892], ["S", "4a", 0, 0.2337, 0.7544], ["S", "4a", 0, 0.435, 0.2948]], "relaxed_in": "r²SCAN+rVV10", "starting_structure": "a calculated one from the Alexandria database"}, "ground_state": {"method": "r²SCAN+rVV10", "program": "dft", "energy_above_hull_meV_per_atom": 69, "band_gap_eV": 1.33, "magnetic_order": "antiferromagnetic"}, "run_times": {"this_property": ["HSE06 single point with band energies (20 atoms, 20 k-points, bands at 8 k-points, spin-polarised): 80 s on 16 vCPUs (AMD EPYC)."]}}